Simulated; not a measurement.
{"formula": "Ca6GeSi2", "space_group": "Immm", "property": "Bader charges", "method": {"name": "r²SCAN, with Bader's analysis of the density", "program": "our DFT code", "known_error": "In our tests on over 100 crystals, our DFT code's and VASP's mean charges of an element differed by 0.01 e in the median, and by about 0.3 e at most, in perchlorates, where our DFT code's match a calculation with all the electrons."}, "notes": ["Sites are numbered by element in the order of the structure's list, and are given only where an element's atoms differ by 0.05 e or more.", "A Bader charge is not an oxidation state: in a salt it's usually smaller, and in an alloy it also counts how the atoms share the space.", "Our own script averages the atoms' charges, and gives any maximum of the density on a bond between two like atoms of a non-metal or metalloid to those atoms.", "Electrons between the atoms, as in an electride, count as an atom's unless the density has a maximum there."], "caution": "The crystal's structure or ground state is in some doubt; see the notes after the results.", "values": {"mean_charges_e": {"Ca": 1.24, "Ge": -2.4, "Si": -2.13}, "charges_of_unlike_sites_e": {"Ca1": 1.19, "Ca2": 1.24, "Ca3": 1.28, "Ge1": -2.15, "Ge2": -2.66, "Si1": -2.18, "Si2": -2.08}, "mean_basin_volumes_Å3": {"Ca": 17.6, "Ge": 54.7, "Si": 40.4}, "electrons_outside_the_atoms_per_formula_unit": 0.77}, "structure": {"cell": {"a": 9.668, "b": 9.931, "c": 10.626}, "sites": [["Ca", "8l", 0, 0.196, 0.2461], ["Ca", "8m", 0.3097, 0, 0.3332], ["Ca", "8n", 0.2721, 0.1772, 0], ["Ge", "2a", 0, 0, 0], ["Ge", "2c", 0.5, 0.5, 0], ["Si", "4g", 0, 0.3399, 0], ["Si", "4j", 0.5, 0, 0.1138]], "relaxed_in": "r²SCAN", "starting_structure": "a calculated one from the Alexandria database"}, "ground_state": {"method": "r²SCAN", "program": "our DFT code", "energy_above_hull_meV_per_atom": 117, "magnetic_order": "ferromagnetic", "kind_of_order_is_decided_in_this_method": false}, "notes_on_the_results": {"notes": ["The density has maxima away from the nuclei, whose 0.77 electrons per formula unit belong to no atom.", "The basins leave out 5% of the cell, where the density is under 0.001 electrons per bohr³ or belongs to no atom.", "The remaining notes are on the crystal's structure and ground state.", "The magnetic order is undecided, since a rougher run with opposed spins, which are slight within the atomic spheres, ended near or below parallel spins and wasn't followed up. DFT often gives a metal weak moments that the real one lacks, so this one's may not be real."]}, "run_times": {"this_property": ["Our DFT code, r²SCAN single point with Bader charges (18 atoms, 192 k-points, spin-polarised): 76 s on 16 vCPUs (Intel Xeon)."]}}